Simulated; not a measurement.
{"formula": "CaIn2Se4", "space_group": "Cccm", "property": "band gap", "method": {"name": "HSE06, without phonons or spin–orbit coupling, but for the values that name the coupling", "program": "dft", "known_error": "In our tests on 150 semiconductors to which it gave 1 to 4 eV, HSE06 missed the measured gap by 0.3 eV on average, and was up to about 1 eV too narrow in ionic ones."}, "notes": ["HSE06's band edges were sought on its k-mesh, at points where the ground state's bands lie at or near their edges, and where its own levels pointed to a narrower gap. So a place that symmetry doesn't fix is usually taken from those bands, and is only rough.", "Coordinates of k are in the reciprocal axes of the conventional cell."], "structure": {"cell": {"a": 6.756, "b": 10.603, "c": 10.683}, "sites": [["Ca", "4a", 0, 0, 0.25], ["In", "8l", 0.0039, 0.2774, 0], ["Se", "8k", 0.25, 0.25, 0.1859], ["Se", "8l", 0.2147, 0.9333, 0]], "relaxed_in": "r²SCAN+rVV10", "starting_structure": "a calculated one, made by putting other elements into a structure from the Materials Project or the Crystallography Open Database and relaxing it with the learned potential PET-OMat"}, "values": {"band_gap_eV": 2.47, "gap_type": "indirect", "valence_top_at": "near k = (0, 0, 0.37)", "conduction_bottom_at": "Γ", "least_direct_gap_eV": 2.64, "least_direct_gap_at": "near k = (0, 0, 0.11)", "band_gap_with_spin_orbit_eV": 2.44}, "ground_state": {"method": "r²SCAN+rVV10", "program": "dft", "energy_above_hull_meV_per_atom": 24, "band_gap_eV": 2.0, "magnetic_order": "none"}, "notes_on_the_results": {"notes": ["At their nearest, the two edges' k-points lie 0.22 Å⁻¹ apart.", "The gap with spin–orbit coupling is HSE06's, less the 0.03 eV that the coupling takes from the gap in r²SCAN on this structure."]}, "run_times": {"this_property": ["HSE06 single point with band energies (14 atoms, 32 k-points, bands at 5 k-points): 64 s on 16 vCPUs (AMD EPYC).", "r²SCAN single point, 2 runs (14 atoms): 15 s (32 k-points) and 24 s (108 k-points) on 4 vCPUs (AMD EPYC).", "r²SCAN single point with band energies (14 atoms, 32 k-points, bands at 56 k-points): 12 s on 16 vCPUs (AMD EPYC).", "r²SCAN single point with band energies, 2 runs (14 atoms, 32 k-points): 24 s (bands at 14 k-points) and 35 s (bands at 29 k-points) on 4 vCPUs (AMD EPYC).", "r²SCAN+SOC single point with band energies (14 atoms, 32 k-points, with a search for the band edges over many further k-points): 24 s on 16 vCPUs (AMD EPYC).", "Together these used 33 vCPU-minutes.", "Of these, the runs added for a study of the band edges with spin–orbit coupling (methods run: r²SCAN, r²SCAN+SOC) used 16 vCPU-minutes.", "A calculation may also rest on runs that weren't added for it."]}}